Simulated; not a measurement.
{"formula": "Mg2MnO4", "space_group": "P4_122", "property": "lattice thermal conductivity", "of": {"temperature_K": 600}, "method": {"name": "the phonons' Boltzmann equation with three-phonon, four-phonon and isotope scattering but none by spins, and wave-like tunnelling between branches, on forces from r²SCAN+U", "program": "The DFT code, phono3py 4.13 and FourPhonon 1.3, with our own scripts for the force constants", "known_error": "In our test of r²SCAN near 300 K on 44 crystals that are bonded in three dimensions, it lay typically 13% above single crystals' measured values and 50% above polycrystals', and one in ten was off by a factor of 2. None of those was a metal or a magnet, or held hydrogen."}, "notes": ["The conductivity is a mean over directions, for the perfect lattice as it is at 0 K, whether or not that survives to this temperature.", "The force constants were fitted to the forces in 50 randomly displaced supercells, with Born charges found by perturbation theory with PBEsol+U, on the crystal as relaxed in that, with a U of 3.9 eV on Mn.", "The forces are those of the ferromagnetic state that was calculated, at 0 K. Heat that the spins carry is left out, and so is their scattering of phonons. That scattering would lower the lattice's part, above all where the spins are disordered. In our test at 300 K, MnF₂, MnO and MnTe, and NiO and Fe₂O₃ with a U, came out at 0.7 to 1.4 times their measured conductivities, but Cr₂O₃ at 3.4 times.", "The strongest bonds set the cubic forces' share, which says little of a loosely held atom.", "The carriers' medians are weighted by the heat that each mode carries, and that of the free path needn't be the product of the other two. These medians follow whichever modes still carry the heat, so more scattering can raise them.", "Branches are counted from the lowest at each wavevector.", "The phonons' mesh has 245 wavevectors, and a listed mode's share of the heat is that of all its equivalent wavevectors together. The modes nearest Γ also stand for the longer waves that the mesh misses, so their shares, and those of the lowest frequencies, depend on the mesh.", "Tunnelling between branches is in the conductivity, and is left out of the shares of the heat and of the medians.", "The crystal is taken as perfectly ordered, and any mixing of its elements on one kind of site, as in a solid solution, would usually lower the conductivity, and greatly if their masses differ widely.", "An element's sites are numbered in the order in which the structure lists them.", "The heat capacity and the diffusivity too are the vibrations' alone.", "Wavevectors q are in the reciprocal axes of the conventional cell.", "The remaining notes are on the crystal's structure and ground state.", "In our tests on oxides, the gap in r²SCAN with a U missed measured ones by 0.5 eV on average, and was about as often too wide as too narrow.", "r²SCAN+U can choose the wrong magnetic order, or give one to a crystal that really has none."], "caution": "The crystal's structure or ground state is in some doubt; see the notes after the results.", "structure": {"cell": {"a": 5.904, "c": 8.231}, "sites": [["Mg", "4a", 0, 0.2527, 0], ["Mg", "4c", 0.2496, 0.2496, 0.375], ["Mn", "4b", 0.5, 0.2506, 0], ["O", "8d", 0.0334, 0.2684, 0.7495], ["O", "8d", 0.2657, 0.4827, 0.9817]], "relaxed_in": "r²SCAN+U (U = 1.7 eV on Mn)", "starting_structure": "a guess, made by putting other elements into another crystal's structure, and relaxing or resizing it with learned potentials"}, "values": {"conductivity_W_per_m_K": 11, "conductivity_by_axis_W_per_m_K": {"a": 11, "b": 11, "c": 12}, "isotopically_pure_conductivity_W_per_m_K": 11, "conductivity_in_100_nm_grains_W_per_m_K": 7.3, "conductivity_by_axis_within_one_100_nm_grain_W_per_m_K": {"a": 7.1, "b": 7.1, "c": 7.6}, "frequency_below_which_heat_is_carried_in_100_nm_grains_cm-1": {"50%": 115, "90%": 274}, "percent_of_heat_by_the_lowest_three_branches_in_100_nm_grains": 66, "lattice_thermal_diffusivity_mm2_per_s": 3.1, "isochoric_heat_capacity_MJ_per_m3_K": 3.68, "heat_carriers": {"median_free_path_nm": 51, "median_speed_km_per_s": 4.7, "median_lifetime_ps": 9.1, "percent_of_heat_capacity_that_carries_half_the_heat": 0.54}, "frequency_below_which_heat_is_carried_cm-1": {"50%": 92, "90%": 221}, "percent_of_heat_by_frequency_cm-1": {"0 to 50": 17, "50 to 100": 42, "100 to 150": 23, "150 to 200": 7, "200 to 250": 4, "250 to 300": 2, "300 to 350": 2, "over 350": 3}, "percent_of_heat_by_branch": {"1": 22, "2": 33, "3": 22, "4": 7, "5": 4, "6": 1, "7 to 84": 12}, "modes_that_carry_the_most_heat": [{"branch": 2, "at": "q = (1/7, 0, 0)", "equivalent_wavevectors": 4, "frequency_cm-1": 43, "speed_km_per_s": 5.2, "lifetime_ps": 56, "percent_of_heat": 6.6}, {"branch": 3, "at": "q = (1/7, 0, 1/5)", "equivalent_wavevectors": 8, "frequency_cm-1": 100, "speed_km_per_s": 8.4, "lifetime_ps": 9.9, "percent_of_heat": 5.1}, {"branch": 3, "at": "q = (1/7, 0, 0)", "equivalent_wavevectors": 4, "frequency_cm-1": 69, "speed_km_per_s": 8.4, "lifetime_ps": 16, "percent_of_heat": 4.8}, {"branch": 2, "at": "q = (1/7, 0, 1/5)", "equivalent_wavevectors": 8, "frequency_cm-1": 52, "speed_km_per_s": 4.6, "lifetime_ps": 25, "percent_of_heat": 4.0}, {"branch": 1, "at": "q = (0, 0, 1/5)", "equivalent_wavevectors": 2, "frequency_cm-1": 42, "speed_km_per_s": 5.2, "lifetime_ps": 55, "percent_of_heat": 3.2}, {"branch": 3, "at": "q = (1/7, 1/7, 1/5)", "equivalent_wavevectors": 8, "frequency_cm-1": 117, "speed_km_per_s": 7.7, "lifetime_ps": 7.3, "percent_of_heat": 2.8}, {"branch": 2, "at": "q = (0, 0, 1/5)", "equivalent_wavevectors": 2, "frequency_cm-1": 42, "speed_km_per_s": 5.1, "lifetime_ps": 47, "percent_of_heat": 2.6}, {"branch": 2, "at": "q = (1/7, 1/7, 0)", "equivalent_wavevectors": 4, "frequency_cm-1": 60, "speed_km_per_s": 5.0, "lifetime_ps": 28, "percent_of_heat": 2.6}], "heat_capacity_weighted_anharmonic_linewidth_percent_of_frequency": 1.6, "cubic_forces_at_classical_thermal_displacements_percent_of_harmonic": 20, "four_phonon_percent_of_heat_carrying_phonons_scattering": 5, "tunnelling_percent_of_conductivity": 9}, "ground_state": {"method": "r²SCAN+U", "program": "dft", "energy_above_hull_meV_per_atom": 0, "magnetic_order": "ferromagnetic", "kind_of_order_is_decided_in_this_method": false}, "notes_on_the_results": {"notes": ["The conductivity would be 5% higher without four-phonon scattering, and unchanged in the relaxation-time approximation.", "Our own correction for the longest sound waves, which phono3py's mesh samples poorly, gives 16% of the conductivity.", "The grains' walls are taken to scatter every phonon. The conductivity in grains includes 0.97 W/(m K) of tunnelling, which was calculated again with the walls' scattering added to the modes' widths. The values by axis within one grain include tunnelling.", "Tunnelling isn't calculated again for the mean values without four-phonon scattering and with one isotope of each element, but is held at 0.96 W/(m K).", "By the fitted force constants, the lowest optical mode at Γ is 162 cm⁻¹, moving the atoms mostly perpendicular to c, with 38% of its kinetic energy on Mn, 37% on O (19% on O2 and 18% on O1) and 25% on Mg (19% on Mg1); and the lowest mode of the waves that double the cell, at Z, is 101 cm⁻¹, moving the atoms mostly perpendicular to c, with 38% of its kinetic energy on O (19% on O2 and 18% on O1), 35% on Mn and 28% on Mg (15% on Mg1 and 13% on Mg2). A mode can be low because its atoms are heavy, so these shares needn't show which atom is held most loosely.", "A separate calculation of its harmonic spectrum, by frozen waves, found no imaginary mode at its own wavevectors.", "The remaining notes are on the crystal's structure and ground state.", "The magnetic order is undecided, since the lowest states are too close to rank with confidence.", "The gap depends on the order: in r²SCAN+U and on the same k-points, another state, with opposed spins and no net moment, has a gap that is 0.23 eV wider."]}, "run_times": {"this_property": ["Drawing of randomly displaced supercells: 2 s on 4 vCPUs (Intel Xeon).", "r²SCAN+U single point, 54 runs (spin-polarised): from 15 s (112 atoms, 2 k-points) to 75 s (140 atoms, 2×2×2 k-mesh) on 16 vCPUs (AMD EPYC), summing to 29 min.", "PBEsol+U single point, 2 runs (28 atoms, spin-polarised): 16 s (36 k-points) and 42 s (150 k-points) on 4 vCPUs (AMD EPYC).", "PBEsol+U relaxation (28 atoms, 36 k-points, spin-polarised, 5 steps): 15 s on 16 vCPUs (AMD EPYC).", "PBEsol+U single point with band energies, 3 runs (28 atoms, 150 k-points, spin-polarised): from 21 s (bands at 18 k-points) to 34 s (bands at 64 k-points) on 16 vCPUs (AMD EPYC), summing to 88 s.", "PBEsol+U DFPT permittivity and Born charges with their ground state (28 atoms, 64 k-points, further k-points of its own for the field's response, spin-polarised): 54 s on 16 vCPUs (AMD EPYC).", "phono3py and FourPhonon, phonon Boltzmann transport with three-phonon scattering and randomly sampled four-phonon processes, after a fit of force constants to given forces (28 atoms, 245 three-phonon q-points): 4.4 min on 16 vCPUs (AMD EPYC).", "Together these used 9.8 vCPU-hours."]}}